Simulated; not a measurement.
{"formula": "Sc2InAl", "space_group": "P4/mmm", "property": "electric field gradients and quadrupole couplings", "method": {"name": "r²SCAN", "program": "dft", "known_error": "In our tests on 74 crystals, none a known magnet or with a U, 83 quadrupole couplings lay typically 10% from the measured ones, but small ones can be far off, and in four salts with nearly degenerate d orbitals Fe's Mössbauer splittings were mostly 1.6 to 3 times too large."}, "notes": ["The gradients are for atoms at rest. Vzz is the tensor's principal value of largest size. A coupling is the size of eQVzz/h, for the isotope's tabulated quadrupole moment Q (Stone, IAEA, INDC(NDS)-0833, 2021).", "Spin–orbit coupling is left out, which can move the gradients at and beside In. In our tests it moved some heavy elements' by next to nothing, and Bi's in Bi₂Se₃ by over half.", "The gradients are those of the magnetic state, whose order, uneven filling of the orbitals or slight distortion can give a site a gradient or an asymmetry that the structure's symmetry forbids. Where it makes a site's atoms differ, the largest is given. An NQR line leaves out the hyperfine field of that order, which would split it.", "The remaining notes are on the crystal's structure and ground state.", "r²SCAN can give a metal moments that are too large, or that the real one lacks, and can choose the wrong order."], "caution": "Some of these results are doubtful; see the notes after them.", "values": {"sites": {"Sc": {"Vzz_1e21_V_per_m2": 0.59, "asymmetry": 0.0, "isotope": "45Sc", "quadrupole_coupling_size_MHz": 3.15, "highest_NQR_line_MHz": 0.675}, "In": {"Vzz_1e21_V_per_m2": -12.3, "asymmetry": 0.0, "isotope": "115In", "quadrupole_coupling_size_MHz": 229, "highest_NQR_line_MHz": 38.2}, "Al": {"Vzz_1e21_V_per_m2": -2.62, "asymmetry": 0.0, "Vzz_axis": "along c", "isotope": "27Al", "quadrupole_coupling_size_MHz": 9.27, "highest_NQR_line_MHz": 2.78}}}, "structure": {"cell": {"a": 3.121, "c": 8.545}, "sites": [["Sc", "2g", 0, 0, 0.2632], ["In", "1c", 0.5, 0.5, 0], ["Al", "1d", 0.5, 0.5, 0.5]], "relaxed_in": "r²SCAN", "starting_structure": "a calculated one from the Alexandria database"}, "ground_state": {"method": "r²SCAN", "program": "dft", "energy_above_hull_meV_per_atom": 9, "magnetic_order": "antiferromagnetic"}, "notes_on_the_results": {"notes": ["By Löwdin's projections, Al's p orbital along the axis of Vzz holds 1.02 electrons, and the two across it 0.78 each on average. These counts move charge from anions to cations, so they compare only between sites with like neighbours, and to about 0.03 electron. In our tests such counts followed large changes of a gradient, but not always those of about 10%.", "At Sc and In, a coarser mesh of k-points may change the gradient by up to a quarter, or by 0.04 × 10²¹ V/m² where it is small."]}, "run_times": {"this_property": ["r²SCAN single point with electric field gradients, 2 runs (4 atoms, spin-polarised): 32 s (4,732 k-points) and 70 s (11,664 k-points) on 16 vCPUs (AMD EPYC).", "r²SCAN single point (4 atoms, 2,700 k-points, spin-polarised): 94 s on 4 vCPUs (AMD EPYC).", "Together these used 33 vCPU-minutes."]}}